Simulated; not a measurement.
{"formula": "Sr2MnNbO6", "space_group": "C2/c", "property": "Bader charges", "method": {"name": "r²SCAN+U (U = 1.7 eV on Mn), with Bader's analysis of the density", "program": "our DFT code", "known_error": "In our tests on over 100 crystals, our DFT code's and VASP's mean charges of an element differed by 0.01 e in the median, and by about 0.3 e at most, in perchlorates, where our DFT code's match a calculation with all the electrons."}, "notes": ["A Bader charge is not an oxidation state: in a salt it's usually smaller, and in an alloy it also counts how the atoms share the space.", "Our own script averages the atoms' charges, and gives any maximum of the density on a bond between two like atoms of a non-metal or metalloid to those atoms.", "The remaining notes are on the crystal's structure and ground state.", "In our tests on oxides, the gap in r²SCAN with a U missed measured ones by 0.5 eV on average, and was about as often too wide as too narrow.", "r²SCAN+U can choose the wrong magnetic order, or give one to a crystal that really has none."], "structure": {"cell": {"a": 9.637, "b": 5.678, "c": 9.622, "beta": 107.59}, "sites": [["Sr", "8f", 0.1249, 0.2506, 0.6253], ["Mn", "4c", 0.25, 0.25, 0], ["Nb", "4e", 0, 0.2602, 0.25], ["O", "8f", 0.1049, 0.0307, 0.3872], ["O", "8f", 0.1144, 0.4778, 0.8832], ["O", "8f", 0.1519, 0.2729, 0.1484]], "relaxed_in": "r²SCAN+U (U = 1.7 eV on Mn)", "starting_structure": "a calculated one from the Materials Project"}, "values": {"mean_charges_e": {"Sr": 1.63, "Mn": 1.86, "Nb": 2.81, "O": -1.32}, "mean_basin_volumes_Å3": {"Sr": 15.8, "Mn": 7.7, "Nb": 8.7, "O": 12.9}}, "ground_state": {"method": "r²SCAN+U", "program": "our DFT code", "energy_above_hull_meV_per_atom": 0, "magnetic_order": "antiferromagnetic"}, "run_times": {"this_property": ["Our DFT code, r²SCAN+U single point with Bader charges (40 atoms, 96 k-points, spin-polarised): 2.9 min on 16 vCPUs (Intel Xeon)."]}}